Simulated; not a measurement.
{"formula": "Ca2Bi2O5", "space_group": "P2_1/c", "property": "infrared spectrum", "method": {"name": "r²SCAN, from the harmonic vibrations at Γ and the Born charges", "program": "dft", "known_error": "In our tests of r²SCAN on 200 measured infrared and Raman lines of 41 crystals, half of the frequencies were within 1.6% and nine in ten within 7%, soft ones worst, but no intensity was compared with a measurement."}, "notes": ["By symmetry, the optical modes are 12Ag + 12Bg, seen in Raman spectra alone; and 14Au + 13Bu, seen in infrared spectra alone.", "Only a few kinds of bond are examined in naming a mode's motion, so it may also stretch others.", "The lines are at their harmonic, transverse frequencies, and a negative one is imaginary. Stability away from Γ wasn't calculated. Intensities are areas, averaged over directions and for a mole of the formula as it's written. A relative one has the largest as 100, and is null where symmetry forbids the line. Brackets give the direction of the field that is absorbed. Only the main shares of the kinetic energy are given.", "The values leave out spin–orbit coupling.", "The remaining notes are on the crystal's structure and ground state.", "With spin–orbit coupling a gap in r²SCAN is usually too narrow, so it needn't be nearer the real one than the gap without."], "caution": "Some of these results are doubtful; see the notes after them.", "structure": {"cell": {"a": 7.034, "b": 6.665, "c": 6.243, "beta": 104.15}, "sites": [["Ca", "4e", 0.3892, 0.0811, 0.2093], ["Bi", "4e", 0.1235, 0.6187, 0.2297], ["O", "2a", 0, 0, 0], ["O", "4e", 0.3104, 0.6779, 0.9396], ["O", "4e", 0.3339, 0.1041, 0.8197]], "relaxed_in": "r²SCAN", "starting_structure": "a guess, made by putting other elements into another crystal's structure, and relaxing or resizing it with learned potentials"}, "values": {"infrared_active_lines": 27, "strongest_line_cm-1": null, "as_calculated_for_the_unstable_structure": {"strongest_line_cm-1": 212, "its_intensity_km_per_mol": 1869, "total_intensity_km_per_mol": 7928, "highest_polar_longitudinal_frequency_cm-1": 649, "lines": [{"frequency_cm-1": -42, "symmetry": "Au (∥ b)", "relative_intensity": 0, "raman_active": false, "kinetic_energy": "O 52%, Ca 32%, Bi 16%"}, {"frequency_cm-1": -39, "symmetry": "Bu (⊥ b)", "relative_intensity": 25, "raman_active": false, "kinetic_energy": "O 58%, Ca 38%"}, {"frequency_cm-1": 63, "symmetry": "Bg", "relative_intensity": null, "raman_active": true, "kinetic_energy": "Bi 64%, Ca 29%"}, {"frequency_cm-1": 69, "symmetry": "Au (∥ b)", "relative_intensity": 0, "raman_active": false, "kinetic_energy": "Bi 67%, O 29%"}, {"frequency_cm-1": 79, "symmetry": "Ag", "relative_intensity": null, "raman_active": true, "kinetic_energy": "Bi 73%, Ca 23%"}, {"frequency_cm-1": 88, "symmetry": "Bu (⊥ b)", "relative_intensity": 3, "raman_active": false, "kinetic_energy": "Bi 81%"}, {"frequency_cm-1": 90, "symmetry": "Ag", "relative_intensity": null, "raman_active": true, "kinetic_energy": "Bi 85%"}, {"frequency_cm-1": 92, "symmetry": "Bg", "relative_intensity": null, "raman_active": true, "kinetic_energy": "Bi 91%"}, {"frequency_cm-1": 96, "symmetry": "Au (∥ b)", "relative_intensity": 6, "raman_active": false, "kinetic_energy": "Bi 85%"}, {"frequency_cm-1": 102, "symmetry": "Ag", "relative_intensity": null, "raman_active": true, "kinetic_energy": "Bi 88%"}, {"frequency_cm-1": 118, "symmetry": "Au (∥ b)", "relative_intensity": 14, "raman_active": false, "kinetic_energy": "O 68%, Ca 21%"}, {"frequency_cm-1": 130, "symmetry": "Bu (⊥ b)", "relative_intensity": 6, "raman_active": false, "kinetic_energy": "O 51%, Ca 32%, Bi 16%"}, {"frequency_cm-1": 139, "symmetry": "Bg", "relative_intensity": null, "raman_active": true, "kinetic_energy": "Bi 84%"}, {"frequency_cm-1": 142, "symmetry": "Au (∥ b)", "relative_intensity": 0, "raman_active": false, "kinetic_energy": "Ca 54%, O 32%"}, {"frequency_cm-1": 153, "symmetry": "Bu (⊥ b)", "relative_intensity": 22, "raman_active": false, "kinetic_energy": "O 78%"}, {"frequency_cm-1": 153, "symmetry": "Ag", "relative_intensity": null, "raman_active": true, "kinetic_energy": "Ca 58%, Bi 21%, O 21%"}, {"frequency_cm-1": 173, "symmetry": "Ag", "relative_intensity": null, "raman_active": true, "kinetic_energy": "O 53%, Ca 43%"}, {"frequency_cm-1": 173, "symmetry": "Au (∥ b)", "relative_intensity": 24, "raman_active": false, "kinetic_energy": "O 62%, Ca 34%"}, {"frequency_cm-1": 183, "symmetry": "Bg", "relative_intensity": null, "raman_active": true, "kinetic_energy": "O 58%, Ca 32%"}, {"frequency_cm-1": 187, "symmetry": "Bu (⊥ b)", "relative_intensity": 3, "raman_active": false, "kinetic_energy": "O 68%, Ca 23%"}, {"frequency_cm-1": 188, "symmetry": "Bg", "relative_intensity": null, "raman_active": true, "kinetic_energy": "Ca 61%, Bi 30%"}, {"frequency_cm-1": 193, "symmetry": "Ag", "relative_intensity": null, "raman_active": true, "kinetic_energy": "Ca 79%"}, {"frequency_cm-1": 206, "symmetry": "Au (∥ b)", "relative_intensity": 0, "raman_active": false, "kinetic_energy": "Ca 54%, O 33%"}, {"frequency_cm-1": 212, "symmetry": "Bu (⊥ b)", "relative_intensity": 100, "raman_active": false, "kinetic_energy": "O 76%, Ca 20%"}, {"frequency_cm-1": 235, "symmetry": "Bu (⊥ b)", "relative_intensity": 2, "raman_active": false, "kinetic_energy": "Ca 53%, O 32%, Bi 16%"}, {"frequency_cm-1": 242, "symmetry": "Au (∥ b)", "relative_intensity": 3, "raman_active": false, "kinetic_energy": "Ca 50%, O 46%"}, {"frequency_cm-1": 253, "symmetry": "Bg", "relative_intensity": null, "raman_active": true, "kinetic_energy": "Ca 77%, O 19%"}, {"frequency_cm-1": 267, "symmetry": "Ag", "relative_intensity": null, "raman_active": true, "kinetic_energy": "O 51%, Ca 46%"}, {"frequency_cm-1": 274, "symmetry": "Ag", "relative_intensity": null, "raman_active": true, "kinetic_energy": "O 77%, Ca 22%"}, {"frequency_cm-1": 281, "symmetry": "Bg", "relative_intensity": null, "raman_active": true, "kinetic_energy": "Ca 63%, O 36%"}, {"frequency_cm-1": 294, "symmetry": "Au (∥ b)", "relative_intensity": 0, "raman_active": false, "kinetic_energy": "O 90%"}, {"frequency_cm-1": 305, "symmetry": "Ag", "relative_intensity": null, "raman_active": true, "kinetic_energy": "O 92%"}, {"frequency_cm-1": 305, "symmetry": "Bu (⊥ b)", "relative_intensity": 3, "raman_active": false, "kinetic_energy": "Ca 58%, O 41%"}, {"frequency_cm-1": 319, "symmetry": "Bg", "relative_intensity": null, "raman_active": true, "kinetic_energy": "O 97%"}, {"frequency_cm-1": 322, "symmetry": "Bg", "relative_intensity": null, "raman_active": true, "kinetic_energy": "O 85%"}, {"frequency_cm-1": 324, "symmetry": "Bu (⊥ b)", "relative_intensity": 30, "raman_active": false, "kinetic_energy": "O 87%"}, {"frequency_cm-1": 331, "symmetry": "Au (∥ b)", "relative_intensity": 12, "raman_active": false, "kinetic_energy": "O 80%, Ca 16%"}, {"frequency_cm-1": 365, "symmetry": "Bu (⊥ b)", "relative_intensity": 17, "raman_active": false, "kinetic_energy": "O 85%"}, {"frequency_cm-1": 376, "symmetry": "Ag", "relative_intensity": null, "raman_active": true, "kinetic_energy": "O 94%"}, {"frequency_cm-1": 379, "symmetry": "Au (∥ b)", "relative_intensity": 10, "raman_active": false, "kinetic_energy": "O 97%"}, {"frequency_cm-1": 412, "symmetry": "Bg", "relative_intensity": null, "raman_active": true, "kinetic_energy": "O 88%"}, {"frequency_cm-1": 442, "symmetry": "Au (∥ b)", "relative_intensity": 17, "raman_active": false, "kinetic_energy": "O 98%", "motion": "stretches Bi–O"}, {"frequency_cm-1": 462, "symmetry": "Bu (⊥ b)", "relative_intensity": 28, "raman_active": false, "kinetic_energy": "O 92%", "motion": "stretches Bi–O"}, {"frequency_cm-1": 483, "symmetry": "Ag", "relative_intensity": null, "raman_active": true, "kinetic_energy": "O 94%", "motion": "stretches Bi–O"}, {"frequency_cm-1": 499, "symmetry": "Bg", "relative_intensity": null, "raman_active": true, "kinetic_energy": "O 94%", "motion": "stretches Bi–O"}, {"frequency_cm-1": 501, "symmetry": "Bu (⊥ b)", "relative_intensity": 36, "raman_active": false, "kinetic_energy": "O 99%", "motion": "stretches Bi–O"}, {"frequency_cm-1": 506, "symmetry": "Au (∥ b)", "relative_intensity": 21, "raman_active": false, "kinetic_energy": "O 96%", "motion": "stretches Bi–O"}, {"frequency_cm-1": 586, "symmetry": "Au (∥ b)", "relative_intensity": 24, "raman_active": false, "kinetic_energy": "O 96%", "motion": "stretches Bi–O"}, {"frequency_cm-1": 588, "symmetry": "Bg", "relative_intensity": null, "raman_active": true, "kinetic_energy": "O 96%", "motion": "stretches Bi–O"}, {"frequency_cm-1": 596, "symmetry": "Bu (⊥ b)", "relative_intensity": 16, "raman_active": false, "kinetic_energy": "O 97%", "motion": "stretches Bi–O"}, {"frequency_cm-1": 609, "symmetry": "Ag", "relative_intensity": null, "raman_active": true, "kinetic_energy": "O 95%", "motion": "stretches Bi–O"}]}}, "ground_state": {"method": "r²SCAN", "program": "dft", "energy_above_hull_meV_per_atom": 51, "magnetic_order": "none"}, "notes_on_the_results": {"notes": ["No line or strength counts as a value, since the structure is unstable.", "The Born charges, as means over directions and each element's atoms, are 2.58 for Ca, 3.64 for Bi and −2.49 for O. A line's dipole needn't follow from the mean Born charges, since their principal values run from 2.59 to 5.04 for Bi and from −4.92 to −1.21 for O.", "An imaginary frequency means that in r²SCAN the crystal would distort along that vibration. Moving the atoms along the vibration at 42i cm⁻¹ would lower the space group to P2_1.", "The remaining notes are on the crystal's structure and ground state.", "Another structure of this formula, one from the Materials Project in space group P-1, lies 44 meV per atom below the crystal.", "Without spin–orbit coupling, a wide gap in r²SCAN of an oxide of Bi is typically within about 10% of the measured edge of absorption."]}, "run_times": {"this_property": ["r²SCAN DFPT Γ-point phonons, permittivity and Born charges with their ground state (18 atoms, 60 k-points, further k-points of its own for the field's response): 74 s on 16 vCPUs (AMD EPYC)."]}}